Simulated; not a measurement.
{"formula": "Nb4GaC2P", "space_group": "P-6m2", "property": "pair of antisites", "of": {"defect": "Ga and Nb on each other's sites", "charge": 0}, "method": {"name": "r²SCAN supercell, relaxed in a fixed cell", "program": "dft", "known_error": "It wasn't checked against measurement; in our tests larger cells changed it by up to 0.52 eV, and may change it by more where the two atoms aren't neighbours or leave their sites."}, "notes": ["Two nearby atoms of unlike elements, from among Ga and Nb, were exchanged in a supercell of 72 atoms that repeats every 9.7 Å, and all atoms were relaxed in the fixed cell.", "An element's sites are numbered in the order in which the structure lists them."], "values": {"energy_to_exchange_two_nearby_atoms_eV": 4.32}, "structure": {"cell": {"a": 3.24, "c": 12.399}, "sites": [["Nb", "2g", 0, 0, 0.3598], ["Nb", "2h", "1/3", "2/3", 0.1702], ["Ga", "1a", 0, 0, 0], ["C", "2i", "2/3", "1/3", 0.261], ["P", "1d", "1/3", "2/3", 0.5]], "relaxed_in": "r²SCAN", "starting_structure": "a calculated one from the Open Quantum Materials Database"}, "ground_state": {"method": "r²SCAN", "program": "dft", "energy_above_hull_meV_per_atom": 15, "magnetic_order": "none"}, "notes_on_the_results": {"notes": ["The cheapest pair is Ga–Nb2 (2.82 Å), whose exchange takes 4.32 eV.", "The mean distance to the atoms that were nearest to each site goes from 2.82 to 2.84 Å with Nb on Ga's site (5 Nb and 1 Ga, which end at 2.71 to 2.89 Å) and from 2.18 to 2.23 Å with Ga on Nb2's site (3 C).", "The final run's finer k-points raised the swap's energy by 0.08 eV, which is included. A learned potential (PET-OMat) gave DFT its first guesses, and found no other low minimum by pushing the atoms around this pair, leaving aside any in which it goes back. Also relaxed: Ga–Nb1 (4.46 Å), 1.27 eV higher. That comparison is only on the relaxation's coarser k-points."]}, "run_times": {"this_property": ["The learned potential PET-OMat, relaxations of a supercell with an antisite pair (72 atoms, 2 defect positions): 30 s on 16 vCPUs (AMD EPYC).", "r²SCAN relaxation in a fixed cell, 3 runs (72 atoms, 3×3×3 k-mesh): from 30 s (7 steps) to 73 s (4 steps) on 16 vCPUs (AMD EPYC), summing to 2.8 min.", "r²SCAN single point, 5 runs (72 atoms): from 46 s (3×3×3 k-mesh, spin-polarised) to 2.0 min (180 k-points) on 16 vCPUs (AMD EPYC), summing to 6.8 min.", "r²SCAN single point, 2 runs (8 atoms): 6 s (243 k-points) and 20 s (1,620 k-points) on 4 vCPUs.", "Together these used 2.7 vCPU-hours.", "Its runs, timed or not, include those on the perfect crystal."]}}